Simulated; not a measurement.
{"formula": "Sc3Co", "space_group": "Pnma", "property": "relaxed structure and formation energy", "method": {"name": "r²SCAN", "program": "dft", "known_error": "On alloys and other crystals with few anions or none in our tests, it missed measured formation enthalpies by 0.05 eV per atom and volumes by 1.5% on average. Its competing phases and elements may have used any of our builds. Put on one zero, their energies agreed within 0.13 meV per atom in nine of ten, but about one magnetic run in fifty ended in another state."}, "notes": ["A learned potential took the relaxation's first steps, and DFT finished it. No distortion of lower symmetry was looked for, except any that an order of spins or orbitals brings, so the crystal may be unstable against one.", "The hull is built from a list of measured and predicted phases of these elements, in the same method. Most of those were relaxed by a learned potential and then loosely by DFT, which in a few left the potential's cell as it was.", "In our tests the cohesive energies of 22 transition metals missed by 0.4 eV per atom on average, and a compound carries its elements' errors in proportion.", "The states at the Fermi level are averaged over about 0.1 eV.", "A label such as Sc1 counts that element's sites, in the structure's order.", "A crystal with this formula and space group has been made, but this one began from another, predicted structure, and needn't have the same arrangement of atoms.", "The formation energy is relative to hcp Sc (ferromagnetic in r²SCAN, unlike the real metal; the moments lower that metal by about 40 meV per Sc atom) and ferromagnetic fcc Co (lower in r²SCAN than its usual form).", "r²SCAN puts the magnetic metals Cr, Fe and Co too low in energy beside many of their compounds, so one that has been made can seem unstable, most of all where that element is among its competing phases. In our tests, the formation energies of CoSb, Co₂P, Zr₂Co, HfCo₂, FeGe, FeSi and Cr₃Si lay about 0.1 to 0.2 eV per atom above measured ones, but those of Pt's alloys with Cr or Fe (CrPt₃, FePt, FePt₃ and Fe₃Pt) lay about as far below."], "values": {"formation_energy_eV_per_atom": -0.129, "energy_above_hull_meV_per_atom": 19, "cohesive_energy_eV_per_atom": 4.33, "band_gap_eV": 0.0, "states_at_fermi_level_per_eV_per_atom": 0.99, "unenhanced_sommerfeld_coefficient_mJ_per_K2_per_mol_of_atoms": 2.33, "density_g_per_cm3": 3.99, "volume_Å3_per_atom": 20.14, "magnetic_order": "none", "dimensions_of_bonding": 3, "is_polar": false, "nearest_neighbours_Å": {"Sc–Co": 2.42}, "neighbours": {"Sc1": "2 Co at 2.42 and 2.59 Å (133° apart) and 10 Sc at 3.17 to 3.54 Å", "Sc2": "3 Co (1 at 2.55, 1 at 2.74 and 1 at 2.99 Å) and 10 Sc at 3.17 to 3.34 Å", "Co": "8 Sc at 2.42 to 2.99 Å"}, "lowest_mixture_of_other_formulas": [{"formula": "ScCo", "space_group": "Pm-3m", "share_of_atoms": 0.5, "formation_energy_eV_per_atom": -0.295, "structure_is_from": "the Materials Project"}, {"formula": "Sc", "share_of_atoms": 0.5}], "energy_above_that_mixture_meV_per_atom": 19}, "structure": {"cell": {"a": 6.386, "b": 8.59, "c": 5.875}, "sites": [["Sc", "4c", 0.0435, 0.25, 0.12], ["Sc", "8d", 0.1757, 0.0628, 0.6786], ["Co", "4c", 0.3966, 0.25, 0.9689]], "relaxed_in": "r²SCAN", "before_relaxation": {"source": "a calculated one from the Alexandria database", "space_group": "Pnma", "cell": {"a": 6.44, "b": 8.536, "c": 5.872}, "sites": [["Sc", "4c", 0.0385, 0.25, 0.1206], ["Sc", "8d", 0.1783, 0.0618, 0.6786], ["Co", "4c", 0.3951, 0.25, 0.9657]]}}, "notes_on_the_results": {"notes": ["Another structure of this formula, one built by analogy with a form of Y₃Co, in space group P2_12_12_1, lies 2 meV per atom below the crystal, which counts as a tie, and has nearly the same volume.", "The relaxed crystal is itself among the listed phases.", "No state is clearly lower than this one, of those found from ten collinear starts."]}, "run_times": {"relaxation_and_ground_state": ["The learned potential PET-OMat, first guess at the structure, which DFT may not use (16 atoms): 11 s on 4 vCPUs (AMD EPYC).", "r²SCAN single point, 4 runs (16 atoms): from 21 s (144 k-points, light settings) to 31 s (150 k-points, light settings) on 4 vCPUs, summing to 1.9 min.", "r²SCAN single point, 25 runs: from 14 s (16 atoms, 210 k-points, light settings) to 3.9 min (16 atoms, 280 k-points, spin-polarised) on 16 vCPUs, summing to 23 min.", "r²SCAN relaxation (16 atoms, 120 k-points, 7 steps): 19 s on 16 vCPUs (AMD EPYC).", "r²SCAN single point with band energies (16 atoms, 144 k-points, bands at 145 k-points): 16 s on 16 vCPUs (AMD EPYC).", "Together these used 6.4 vCPU-hours."]}}